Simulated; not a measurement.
{"formula": "CuCoBrCl3", "space_group": "P1", "property": "band gap", "method": {"name": "HSE06, without phonons or spin–orbit coupling", "program": "dft", "known_error": "In our tests on 44 magnetic insulators of 3d metals, HSE06 missed the measured gap, mostly an edge of absorption, by 0.7 eV on average, and was usually too wide."}, "notes": ["The least direct gap is taken within one spin.", "The remaining notes are on the crystal's structure and ground state.", "r²SCAN binds monovalent Cu in halides too weakly against divalent Cu and the metal, by 0.3 to 0.5 eV for each Cu atom in our tests against measurement. So it makes the real CuCl, CuBr and CuI unstable, and halides with less Cu too stable.", "r²SCAN+U+rVV10 can choose the wrong magnetic order, or give one to a crystal that really has none."], "caution": "The crystal's structure or ground state is in some doubt; see the notes after the results.", "structure": {"cell": {"a": 6.244, "b": 6.331, "c": 5.807, "alpha": 122.76, "beta": 122.63, "gamma": 88.74}, "sites": [["Cu", "1a", 0, 0, 0], ["Co", "1a", 0.7397, 0.2332, 0.4822], ["Br", "1a", 0.1208, 0.6173, 0.7757], ["Cl", "1a", 0.3536, 0.2996, 0.1858], ["Cl", "1a", 0.6771, 0.1569, 0.787], ["Cl", "1a", 0.8335, 0.8755, 0.1855]], "relaxed_in": "r²SCAN+U+rVV10 (U = 2.3 eV on Co)", "starting_structure": "a calculated one from the Open Quantum Materials Database"}, "values": {"band_gap_eV": 2.18, "gap_type": "between opposite spins", "valence_top_at": "Γ", "conduction_bottom_at": "Γ", "least_direct_gap_eV": 2.22, "least_direct_gap_at": "Γ", "sizes_of_the_largest_moments_within_atomic_spheres_μB": {"Co": 2.62, "Cu": 0.65, "Br": 0.12, "Cl": 0.11}}, "ground_state": {"method": "r²SCAN+U+rVV10", "program": "dft", "energy_above_hull_meV_per_atom": 96, "band_gap_eV": 0.83, "magnetic_order": "ferromagnetic", "kind_of_order_is_decided_in_this_method": false}, "notes_on_the_results": {"notes": ["The valence top is in the majority spin, and the conduction bottom in the other.", "The remaining notes are on the crystal's structure and ground state.", "The crystal's relaxation moved far from the starting structure.", "The magnetic order is undecided, since the lowest states are too close to rank with confidence.", "The gap depends on the order: in r²SCAN+U+rVV10 and on the same k-points, another state, with opposed spins and no net moment, has a gap that is 0.13 eV wider."]}, "run_times": {"this_property": ["HSE06 single point with band energies (6 atoms, 4×4×4 k-mesh, bands at 3 k-points, spin-polarised): 46 s on 16 vCPUs (Intel Xeon)."]}}